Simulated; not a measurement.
{"formula": "NiP2", "space_group": "C2/c", "property": "relaxed structure and ground state", "method": {"name": "BLYP", "program": "dft", "in_general": "The crystal is relaxed with density functional theory in a plane-wave PAW code, using BLYP, a GGA functional, with spin. DFT starts from a learned potential's guess (PET-MAD or PET-OMat) where that lies near the starting structure, and from the starting structure too where the guess goes far. A few collinear magnetic orders are tried wherever a moment survives, and the relaxation keeps the starting symmetry unless such an order lowers it. All this is at 0 K, for perfectly ordered crystals, without zero-point energy, spin–orbit coupling, a Hubbard U or long-range dispersion forces."}, "structure": {"cell": {"a": 6.815, "b": 5.667, "c": 5.707, "beta": 118.66}, "sites": [["Ni", "4c", 0.25, 0.25, 0], ["P", "8f", 0.1888, 0.1168, 0.33]], "relaxed_in": "BLYP", "starting_structure": "a measured one from the Crystallography Open Database", "before_relaxation": {"space_group": "C2/c", "cell": {"a": 6.352, "b": 5.604, "c": 5.621, "beta": 119.62}, "sites": [["Ni", "4c", 0.25, 0.25, 0], ["P", "8f", 0.1995, 0.1153, 0.3361]]}}, "values": {"volume_Å3_per_atom": 16.12, "density_g_per_cm3": 4.14, "formation_energy_eV_per_atom": -0.323, "band_gap_eV": 0.6, "least_direct_gap_eV": 0.67, "magnetic_order": "none"}, "measured": ["Measured at an unlisted temperature: a = 6.352 Å, b = 5.604 Å, c = 5.621 Å and β = 119.62° (Kristallografiya 45, 974, 2000; COD 1526196). The relaxed volume is 11.2% larger. In the measured cell, the relaxed fractional coordinates put every atom within 0.06 Å of its measured place."], "notes_on_the_results": {"notes": ["Relaxed NiP₂: space group C2/c, 6 atoms in the primitive cell, 16.12 Å³ per atom, 4.14 g/cm³", "Neighbours: Ni has 4 P at 2.25 Å [NiP₄ square]. P has 2 Ni at 2.25 Å and 2 P at 2.28 Å. The shortest Ni–Ni distance is 3.23 Å.", "Formation energy: −0.323 eV per atom, from ferromagnetic fcc Ni (space group Fm-3m) and black P (space group Cmce; measured enthalpies start from red P or else from white P, which lies higher).", "Magnetism: no moments survive from a start with parallel spins.", "Band gap (BLYP): 0.60 eV, indirect, from a point near k = (0.44, 0.22, −0.43) to a point near k = (0.5, 0, −0.67). The least direct gap is 0.67 eV, at a point near k = (0.51, 0, −0.62). Here k is in the reciprocal axes of the conventional cell."]}, "run_times": {"this_calculation": ["BLYP single point, 3 runs (6 atoms): from 6 s (96 k-points, spin-polarised) to 9 s (480 k-points) on 4 vCPUs (Intel Xeon), summing to 23 s.", "BLYP relaxation (6 atoms, 216 k-points, 8 steps): 11 s on 4 vCPUs (Intel Xeon).", "BLYP single point with band energies, 2 runs (6 atoms, 245 k-points): 5 s (bands at 41 k-points) and 11 s (bands at 322 k-points) on 4 vCPUs (Intel Xeon).", "Together these used 3.3 vCPU-minutes."]}}